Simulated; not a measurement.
{"formula": "Zn3TeO6", "space_group": "C2/c", "property": "band gap", "method": {"name": "HSE06, without phonons or spin–orbit coupling, but for the values that name the coupling", "program": "dft", "known_error": "In our tests on 31 oxides and halides of Zn, Cd, Ga, In, Ge, Sn or Sb, HSE06's gap was nearly always narrower than the measured one, by 0.55 eV on average."}, "notes": ["The change that spin–orbit coupling makes to the gap is from HSE06 made self-consistent with it.", "Coordinates of k are in the reciprocal axes of the conventional cell.", "The remaining notes are on the crystal's structure and ground state.", "A crystal with this formula and space group has been made, but this one began from another, predicted structure, and needn't have the same arrangement of atoms."], "values": {"band_gap_eV": 3.24, "gap_type": "indirect", "valence_top_at": "zone-boundary point k = (1, 0, 0)", "conduction_bottom_at": "Γ", "least_direct_gap_eV": 3.52, "least_direct_gap_at": "Γ", "band_gap_with_spin_orbit_eV": 3.24, "least_direct_gap_with_spin_orbit_eV": 3.52}, "structure": {"cell": {"a": 9.657, "b": 8.991, "c": 5.336, "beta": 97.38}, "sites": [["Zn", "4e", 0, 0.0864, 0.25], ["Zn", "8f", 0.185, 0.4028, 0.2981], ["Te", "4e", 0, 0.7377, 0.25], ["O", "8f", 0.1044, 0.2472, 0.0784], ["O", "8f", 0.1108, 0.0985, 0.6295], ["O", "8f", 0.1254, 0.4064, 0.6382]], "relaxed_in": "r²SCAN", "starting_structure": "a guess, made by putting other elements into another crystal's structure, and relaxing or resizing it with learned potentials"}, "ground_state": {"method": "r²SCAN", "program": "dft", "energy_above_hull_meV_per_atom": 0, "band_gap_eV": 1.96, "band_gap_with_spin_orbit_eV": 1.96, "magnetic_order": "none"}, "notes_on_the_results": {"notes": ["The remaining notes are on the crystal's structure and ground state.", "Another structure of this formula, a measured one (COD 2211529) in space group C2/c too but with its atoms arranged differently, lies 6 meV per atom above the crystal."]}, "run_times": {"this_property": ["HSE06 single point with band energies (20 atoms, 50 k-points, bands at 4 k-points): 33 s on 16 vCPUs (AMD EPYC).", "HSE06 single point (20 atoms, 16 k-points): 18 s on 16 vCPUs (AMD EPYC).", "HSE06+SOC single point (20 atoms, 16 k-points): 1.9 min on 16 vCPUs (AMD EPYC).", "Together these used 43 vCPU-minutes."]}}